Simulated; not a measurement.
{"formula": "Cs2Ca2US6", "space_group": "C2/m", "property": "spin–orbit splittings at the band edges", "method": {"name": "r²SCAN with spin–orbit coupling", "program": "dft", "known_error": "In our tests on 11 semiconductors with no atom heavier than tellurium, r²SCAN's split-off energies were typically 5% under the measured ones (in Carrier and Wei, arXiv:cond-mat/0403409), while its gaps are usually too narrow, and its spin splittings have had only one test against measurement (Sakano et al., arXiv:1205.3005)."}, "notes": ["The bands, and so the gap, were made self-consistent with spin–orbit coupling, with no atom moved.", "The crystal has an inversion, which with time reversal keeps every level twofold, so no band's spins are split.", "Coordinates of k are in the reciprocal axes of the conventional cell.", "The remaining notes are on the crystal's structure and ground state.", "The gap in r²SCAN+rVV10 is typically 20 to 30% too narrow, by our tests.", "With spin–orbit coupling a gap in r²SCAN+rVV10 is usually too narrow, so it needn't be nearer the real one than the gap without."], "values": {"r²SCAN_gap_without_the_coupling_eV": 1.33, "r²SCAN_gap_with_the_coupling_eV": 1.18, "valence_top_at": "zone-boundary point k = (0, 1, 0)", "conduction_bottom_at": "Γ", "valence_spin_splitting_meV": 0, "valence_spin_splitting_coefficient_α_eV_Å": 0, "conduction_spin_splitting_meV": 0, "conduction_spin_splitting_coefficient_α_eV_Å": 0}, "structure": {"cell": {"a": 6.991, "b": 12.008, "c": 8.471, "beta": 107.08}, "sites": [["Cs", "4g", 0, 0.1742, 0], ["Ca", "4h", 0, 0.3339, 0.5], ["U", "2c", 0, 0, 0.5], ["S", "4i", 0.2394, 0, 0.3215], ["S", "8j", 0.2159, 0.1523, 0.6796]], "relaxed_in": "r²SCAN+rVV10", "starting_structure": "a calculated one from the Alexandria database"}, "ground_state": {"method": "r²SCAN+rVV10", "program": "dft", "energy_above_hull_meV_per_atom": 35, "magnetic_order": "none"}, "notes_on_the_results": {"notes": ["Without the coupling, neither edge is a threefold level that lies clear of the other bands, so no split-off energy is given."]}, "run_times": {"this_property": ["r²SCAN single point, 2 runs (11 atoms): 14 s (30 k-points) and 31 s (108 k-points) on 4 vCPUs (Intel Xeon).", "r²SCAN single point with band energies (11 atoms, 30 k-points, bands at 78 k-points): 25 s on 16 vCPUs (Intel Xeon).", "r²SCAN single point with band energies (11 atoms, 30 k-points, bands at 38 k-points): 26 s on 4 vCPUs (Intel Xeon).", "r²SCAN+SOC single point with band energies (11 atoms, 30 k-points, with a search for the band edges over many further k-points): 19 s on 16 vCPUs (Intel Xeon).", "Together these used 16 vCPU-minutes."]}}